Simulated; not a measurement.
{"formula": "MoCrIr6", "space_group": "P-6m2", "property": "Bader charges", "method": {"name": "r²SCAN, with Bader's analysis of the density", "program": "our DFT code", "known_error": "In our tests on over 100 crystals, our DFT code's and VASP's mean charges of an element differed by 0.01 e in the median, and by about 0.3 e at most, in perchlorates, where our DFT code's match a calculation with all the electrons."}, "notes": ["A Bader charge is not an oxidation state: in a salt it's usually smaller, and in an alloy it also counts how the atoms share the space.", "Our own script averages the atoms' charges, and gives any maximum of the density on a bond between two like atoms of a non-metal or metalloid to those atoms.", "Electrons between the atoms, as in an electride, count as an atom's unless the density has a maximum there.", "The values leave out spin–orbit coupling.", "The remaining notes are on the crystal's structure and ground state.", "r²SCAN puts the magnetic metals Cr, Fe and Co too low in energy beside many of their compounds, so one that has been made can seem unstable, most of all where that element is among its competing phases.", "r²SCAN can give a metal moments that are too large, or that the real one lacks, and can choose the wrong order."], "values": {"mean_charges_e": {"Mo": 1.2, "Cr": 1.14, "Ir": -0.39}, "mean_basin_volumes_Å3": {"Mo": 11.4, "Cr": 8.9, "Ir": 15.4}}, "structure": {"cell": {"a": 5.464, "c": 4.36}, "sites": [["Mo", "1a", 0, 0, 0], ["Cr", "1d", "1/3", "2/3", 0.5], ["Ir", "3j", 0.4992, 0.5008, 0], ["Ir", "3k", 0.8326, 0.1674, 0.5]], "relaxed_in": "r²SCAN", "starting_structure": "a calculated one from the Open Quantum Materials Database"}, "ground_state": {"method": "r²SCAN", "program": "our DFT code", "energy_above_hull_meV_per_atom": 23, "magnetic_order": "ferromagnetic"}, "run_times": {"this_property": ["Our DFT code, r²SCAN single point with Bader charges (8 atoms, 972 k-points, spin-polarised): 2.0 min on 4 vCPUs (AMD EPYC)."]}}